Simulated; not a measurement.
{"formula": "Bi4Ge3O12", "space_group": "I-43d", "property": "point defect", "of": {"defect": "Pb on Bi's site"}, "method": {"name": "DD-RSH-CAM supercell at one k-point, with the atoms held where r²SCAN left them after a search in PBEsol, and corrected for its size", "program": "VASP 6.6.1, with our DFT code for the band gap and the permittivities, and pydefect 0.10.1 for the correction", "known_error": "Four deep acceptors' levels were 0.4 to 1.2 eV deeper than measured."}, "notes": ["VASP then ran DD-RSH-CAM on four of the defect's structures and on the perfect cell, with the atoms held. Those are the states that were stable in r²SCAN or might become so, and the hybrid hasn't tested any other charge. The valence-band top is the perfect cell's highest level, moved by r²SCAN's step from its k-point to the true top, and the gap of 6.1 eV is DD-RSH-CAM's by our DFT code. These values leave out spin–orbit coupling, which narrows the ground state's gap by 0.47 eV. DD-RSH-CAM's share of exact exchange falls from 100% at short range to 24% at long range, which is the inverse of the crystal's electronic permittivity, and is half way between at 0.4 Å.", "Spin–orbit coupling is left out, and could move a level in the 6p shell of Pb by half an eV or more, though hardly one in its 6s shell.", "Only the nearest neighbours are listed, so longer bonds may be left out.", "The remaining notes are on the crystal's structure and ground state.", "With spin–orbit coupling a gap in r²SCAN is usually too narrow, so it needn't be nearer the real one than the gap without."], "caution": "Some of these results are doubtful; see the notes after them.", "structure": {"cell": {"a": 10.543}, "sites": [["Bi", "16c", 0.0865, 0.0865, 0.0865], ["Ge", "12a", 0.375, 0, 0.25], ["O", "48e", 0.0383, 0.1238, 0.6804]], "relaxed_in": "r²SCAN", "starting_structure": "a measured one from the Crystallography Open Database"}, "values": {"host_band_gap_eV": 6.09, "stable_charges": [1, 0, -1], "transition_levels": [{"charges": "+1/0", "above_valence_band_eV": 1.69, "below_conduction_band_eV": 4.4}, {"charges": "0/-1", "above_valence_band_eV": 1.82, "below_conduction_band_eV": 4.27}]}, "ground_state": {"method": "r²SCAN", "program": "our DFT code", "energy_above_hull_meV_per_atom": 0, "magnetic_order": "none"}, "notes_on_the_results": {"notes": ["Charges from +1 to −1 were calculated, in a supercell of 76 atoms whose images lie 10.5 Å apart. There, at one k-point, VASP relaxed seven defect structures with PBEsol, and then, with r²SCAN, the best at each charge that the defect held. A relaxation stops, often at its first step in the second functional, once it is predicted to gain under 4 meV more in the first or 8 meV in the second, and that gain is counted. One that runs out of steps may have up to 50 meV left. The size correction (after Kumagai and Oba) uses a static permittivity of 15.5.", "As the Fermi level rises through the gap, the defect's charge goes from +1 to 0, then −1. (+1/0) lies 1.69 eV above the valence-band top and 4.40 eV below the conduction-band bottom. (0/−1) lies 1.82 eV above the valence-band top and 4.27 eV below the conduction-band bottom.", "Counting from the valence-band top, the study from r²SCAN's energies, in HSE06's gap of 5.0 eV, has (+1/0) unsettled at 0.89 eV; (0/−1) at 1.37 eV. That puts (0/−1) 3.58 eV below HSE06's conduction-band bottom.", "At a charge of −1, it has 6 O at 2.34 to 2.65 Å, where Bi had 6 O at 2.18 to 2.61 Å. At a charge of 0, with one unpaired electron and 33% of the atoms' spin on one Pb, it has 6 O at 2.23 to 2.55 Å, where Bi had 6 O at 2.18 to 2.61 Å. At a charge of +1, it has 6 O at 2.16 to 2.38 Å, where Bi had 6 O at 2.18 to 2.61 Å.", "At a charge of +1, DD-RSH-CAM leaves a force of 1.1 eV/Å, net of any in the perfect cell, on an atom, so that state might gain up to some tenths of an eV by relaxing. The study in r²SCAN traps a hole 1.37 eV from the valence-band top, at a charge of 0. Methods can differ by half an eV or more on such a carrier, even on one structure.", "The charge 0 is stable by only 0.07 eV, which is within this method's error, so it may not be stable at all. In our tests on nine oxides of Zn, Cd or main-group metals, DD-RSH-CAM's gap was always wider than the measured one, by 0.7 eV on average. So this gap may be too wide, and levels may lie nearer one edge or both than is given.", "The remaining notes are on the crystal's structure and ground state.", "The ground state's band edges weren't searched for again with spin–orbit coupling, so its gap with that may be too wide.", "Without spin–orbit coupling, a wide gap in r²SCAN of an oxide of Bi is typically within about 10% of the measured edge of absorption."]}, "run_times": {"this_property": ["Our DFT code, r²SCAN DFPT permittivity and Born charges with their ground state (38 atoms, 3×3×3 k-mesh): 87 s on 16 vCPUs (AMD EPYC).", "Our DFT code, RPA@r²SCAN dielectric matrix at one q-point with its ground state (38 atoms, 1 k-point, 2,444 empty bands, 100 eV screening cutoff): 54 s on 16 vCPUs (AMD EPYC).", "Our DFT code, DD-RSH-CAM single point (38 atoms, 2×2×2 k-mesh): 47 s on 16 vCPUs (AMD EPYC).", "Our DFT code, DD-RSH-CAM's screened stand-in single point with band energies (38 atoms, 2×2×2 k-mesh, bands at 2 k-points): 94 s on 16 vCPUs (AMD EPYC).", "Our DFT code, HSE06 single point with band energies (38 atoms, 2×2×2 k-mesh, bands at 2 k-points): 2.6 min on 16 vCPUs (Intel Xeon).", "Our DFT code, r²SCAN single point with band energies (38 atoms, 32 k-points, bands at 4 k-points): 48 s on 4 vCPUs (Intel Xeon).", "Our DFT code, r²SCAN DFPT Γ-point phonons, permittivity and Born charges with their ground state (38 atoms, 3×3×3 k-mesh): 12 min on 16 vCPUs (Intel Xeon).", "pydefect, finite-size charge corrections, 15 runs: 2 to 6 s each on 4 vCPUs (Intel Xeon), summing to 42 s.", "Its runs, timed or not, include those on the perfect crystal, and the semilocal search for the defect's structures."]}}